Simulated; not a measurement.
{"formula": "Fe(PO4)F", "space_group": "C2/c", "property": "electric field gradients and quadrupole couplings", "method": {"name": "r²SCAN+U (U = 2.5 eV on Fe)", "program": "dft", "known_error": "In our tests on 74 crystals, none a known magnet or with a U, 83 quadrupole couplings lay typically 10% from the measured ones, but small ones can be far off, and in four salts with nearly degenerate d orbitals Fe's Mössbauer splittings were mostly 1.6 to 3 times too large."}, "notes": ["The gradients are for atoms at rest. Vzz is the tensor's principal value of largest size. A coupling is the size of eQVzz/h, for the isotope's tabulated quadrupole moment Q (Stone, IAEA, INDC(NDS)-0833, 2021). A site's number counts its element's sites in the structure's order.", "The remaining notes are on the crystal's structure and ground state.", "r²SCAN+U can choose the wrong magnetic order, or give one to a crystal that really has none."], "caution": "Some of these results are doubtful; see the notes after them.", "structure": {"cell": {"a": 7.258, "b": 7.396, "c": 7.199, "beta": 118.28}, "sites": [["Fe", "4c", 0.25, 0.25, 0], ["P", "4e", 0, 0.1111, 0.25], ["O", "8f", 0.0935, 0.2473, 0.1555], ["O", "8f", 0.1721, 0.0018, 0.9214], ["F", "4e", 0, 0.6687, 0.25]], "relaxed_in": "r²SCAN+U (U = 2.5 eV on Fe)", "starting_structure": "a calculated one from the Alexandria database"}, "values": {"sites": {"Fe": {"Vzz_1e21_V_per_m2": -2.89, "asymmetry": 0.54}, "P": {"Vzz_1e21_V_per_m2": 1.09, "asymmetry": 0.43}, "O1": {"Vzz_1e21_V_per_m2": -10.8, "asymmetry": 0.84, "isotope": "17O", "quadrupole_coupling_size_MHz": 6.67, "highest_NQR_line_MHz": 1.81}, "O2": {"Vzz_1e21_V_per_m2": 9.24, "asymmetry": 0.27, "isotope": "17O", "quadrupole_coupling_size_MHz": 5.72, "highest_NQR_line_MHz": 1.69}, "F": {"Vzz_1e21_V_per_m2": 11.8, "asymmetry": 0.2}}}, "ground_state": {"method": "r²SCAN+U", "program": "dft", "energy_above_hull_meV_per_atom": 144, "magnetic_order": "antiferromagnetic"}, "notes_on_the_results": {"notes": ["By Löwdin's projections, O1's p orbital along the axis of Vzz holds 1.82 electrons, and the two across it 1.57 each on average; O2's p orbital along the axis of Vzz holds 1.56 electrons, and the two across it 1.76 each on average. These counts move charge from anions to cations, so they compare only between sites with like neighbours, and to about 0.03 electron. In our tests such counts followed large changes of a gradient, but not always those of about 10%.", "At Fe, P and F, a coarser mesh of k-points may change the gradient by up to a quarter, or by 0.04 × 10²¹ V/m² where it is small.", "The gradients are those of the magnetic state, whose order, uneven filling of the orbitals or slight distortion can give a site a gradient or an asymmetry that the structure's symmetry forbids. Where it makes a site's atoms differ, the largest is given. Vzz runs from −2.89 to −2.53 at Fe. An NQR line leaves out the hyperfine field of that order, which would split it.", "Where the asymmetry is near 1, Vzz's sign and axis say little.", "The remaining notes are on the crystal's structure and ground state.", "In its magnetic order, a distortion shifts atoms by up to 0.03 Å, which is averaged out in the structure that is given.", "The electrons with a U may settle in several states, and this is the lowest that a search found in this cell.", "The crystal comes out as a metal with its U, which suits insulators: a U favours moments, and an order of charges or orbitals that would open a gap can be missed."]}, "run_times": {"this_property": ["r²SCAN+U single point with electric field gradients, 2 runs (28 atoms, spin-polarised): 87 s (336 k-points) and 96 s (168 k-points) on 16 vCPUs (AMD EPYC).", "r²SCAN+U single point (28 atoms, 288 k-points, spin-polarised): 3.0 min on 16 vCPUs (AMD EPYC).", "Together these used 96 vCPU-minutes."]}}